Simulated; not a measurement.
{"formula": "Sr2PdSn6", "space_group": "Amm2", "property": "relaxed structure and formation energy", "method": {"name": "r²SCAN", "program": "dft", "known_error": "On alloys and other crystals with few anions or none in our tests, it missed measured formation enthalpies by 0.05 eV per atom and volumes by 1.5% on average. Its competing phases and elements may have used any of our builds. Put on one zero, their energies agreed within 0.13 meV per atom in nine of ten, but about one magnetic run in fifty ended in another state."}, "notes": ["A learned potential took the relaxation's first steps, and DFT finished it. No distortion of lower symmetry was looked for, except any that an order of spins or orbitals brings, so the crystal may be unstable against one.", "The values with spin–orbit coupling rest on a further run, with no atom moved. All the others leave it out.", "The hull is built from a list of measured and predicted phases of these elements, in the same method. Most of those were relaxed by a learned potential and then loosely by DFT, which in a few left the potential's cell as it was.", "In our tests the cohesive energies of 22 transition metals missed by 0.4 eV per atom on average, and a compound carries its elements' errors in proportion.", "The states at the Fermi level are averaged over about 0.1 eV.", "A label such as Sr1 counts that element's sites, in the structure's order.", "The formation energy is relative to fcc Sr (ferromagnetic in r²SCAN, unlike the real metal; the moments lower that metal by about 8 meV per Sr atom), fcc Pd (ferromagnetic in r²SCAN, unlike the real metal; the moments lower that metal by about 10 meV per Pd atom) and grey Sn.", "r²SCAN puts grey tin, the reference for Sn, about 0.1 eV per atom too far below white tin, the metal (against the real difference in Mehl et al., arXiv:2010.07168). So a metal's formation energy can be about 0.1 eV too high for each Sn atom, as our fit to measured intermetallics also finds, with a wide scatter. That changes its energy above the hull only where elemental Sn is a competing phase."], "values": {"formation_energy_eV_per_atom": -0.485, "energy_above_hull_meV_per_atom": 45, "cohesive_energy_eV_per_atom": 3.51, "band_gap_eV": 0.0, "states_at_fermi_level_per_eV_per_atom": 0.36, "unenhanced_sommerfeld_coefficient_mJ_per_K2_per_mol_of_atoms": 0.85, "density_g_per_cm3": 6.34, "volume_Å3_per_atom": 28.93, "magnetic_order": "none", "formation_energy_with_spin_orbit_eV_per_atom": -0.485, "band_gap_with_spin_orbit_eV": 0.0, "states_at_fermi_level_with_spin_orbit_per_eV_per_atom": 0.36, "dimensions_of_bonding": 3, "is_polar": true, "nearest_neighbours_Å": {"Pd–Sn": 2.65, "Sn–Sn": 2.84, "Sr–Sn": 3.44}, "neighbours": {"Sr1": "10 Sn at 3.45 to 3.79 Å and 4 Pd at 3.48 Å", "Sr2": "10 Sn at 3.44 to 3.75 Å", "Pd": "5 Sn (1 at 2.65, 2 at 2.69 and 2 at 2.70 Å) and 4 Sr at 3.48 Å", "Sn1 and Sn3": "2 Pd at 2.69 to 2.70 Å, 5 Sn at 2.87 to 3.20 Å and 2 Sr at 3.60 to 3.64 Å", "Sn2 and Sn4": "5 Sn at 2.87 to 3.20 Å and 2 Sr at 3.54 to 3.55 Å", "Sn5": "1 Pd at 2.65 Å, 2 Sn at 2.84 Å and 6 Sr (4 at 3.45 and 2 at 3.75 Å)", "Sn6": "2 Sn at 2.84 Å (105° apart) and 6 Sr (4 at 3.44 and 2 at 3.79 Å)"}, "lowest_mixture_of_other_formulas": [{"formula": "SrPdSn3", "space_group": "I4mm", "share_of_atoms": 0.556, "formation_energy_eV_per_atom": -0.591, "structure_is_from": "the Materials Project"}, {"formula": "SrSn2", "space_group": "P6_3mc", "share_of_atoms": 0.333, "formation_energy_eV_per_atom": -0.604, "structure_is_by_analogy": true}, {"formula": "Sn", "share_of_atoms": 0.111}], "energy_above_that_mixture_meV_per_atom": 45}, "structure": {"cell": {"a": 4.566, "b": 4.495, "c": 25.368}, "sites": [["Sr", "2a", 0, 0, 0], ["Sr", "2a", 0, 0, 0.3319], ["Pd", "2b", 0.5, 0, 0.5538], ["Sn", "2a", 0, 0, 0.6107], ["Sn", "2a", 0, 0, 0.7238], ["Sn", "2b", 0.5, 0, 0.1119], ["Sn", "2b", 0.5, 0, 0.2252], ["Sn", "2b", 0.5, 0, 0.4491], ["Sn", "2b", 0.5, 0, 0.8808]], "relaxed_in": "r²SCAN", "before_relaxation": {"source": "a calculated one from the Alexandria database", "space_group": "Amm2", "cell": {"a": 4.581, "b": 4.542, "c": 25.261}, "sites": [["Sr", "2a", 0, 0, 0], ["Sr", "2a", 0, 0, 0.3339], ["Pd", "2b", 0.5, 0, 0.5536], ["Sn", "2a", 0, 0, 0.6123], ["Sn", "2a", 0, 0, 0.7271], ["Sn", "2b", 0.5, 0, 0.1129], ["Sn", "2b", 0.5, 0, 0.2281], ["Sn", "2b", 0.5, 0, 0.448], ["Sn", "2b", 0.5, 0, 0.8781]]}}, "notes_on_the_results": {"notes": ["Another structure of this formula, one from Alexandria in space group P-3m1, lies 2 meV per atom above the crystal, which counts as a tie, and its volume is about 7% smaller.", "No moments survive from a start with parallel spins."]}, "run_times": {"relaxation_and_ground_state": ["The learned potential PET-MAD, first guess at the structure, which DFT may not use (9 atoms): 15 s on 4 vCPUs (AMD EPYC).", "r²SCAN single point, 4 runs (9 atoms): from 17 s (160 k-points, light settings) to 60 s (432 k-points) on 4 vCPUs (Intel Xeon), summing to 2.2 min.", "r²SCAN relaxation, 2 runs (9 atoms): 16 s (432 k-points, 5 steps) and 22 s (160 k-points, 6 steps) on 16 vCPUs.", "r²SCAN single point with band energies (9 atoms, 243 k-points, bands at 152 k-points): 17 s on 16 vCPUs (Intel Xeon).", "r²SCAN single point with density of states (9 atoms, 100 k-points, 800-point k-mesh for the density of states): 24 s on 16 vCPUs (Intel Xeon).", "r²SCAN+SOC single point with density of states (9 atoms, 100 k-points, 800-point k-mesh for the density of states): 85 s on 16 vCPUs (Intel Xeon).", "Together these used 54 vCPU-minutes."]}}